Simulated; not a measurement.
{"formula": "Ta4InC3", "space_group": "P6_3/mmc", "property": "Bader charges", "method": {"name": "r²SCAN, with Bader's analysis of the density", "program": "our DFT code", "known_error": "In our tests on over 100 crystals, our DFT code's and VASP's mean charges of an element differed by 0.01 e in the median, and by about 0.3 e at most, in perchlorates, where our DFT code's match a calculation with all the electrons."}, "notes": ["Sites are numbered by element in the order of the structure's list, and are given only where an element's atoms differ by 0.05 e or more.", "A Bader charge is not an oxidation state: in a salt it's usually smaller, and in an alloy it also counts how the atoms share the space.", "Our own script averages the atoms' charges, and gives any maximum of the density on a bond between two like atoms of a non-metal or metalloid to those atoms.", "Electrons between the atoms, as in an electride, count as an atom's unless the density has a maximum there.", "The values leave out spin–orbit coupling."], "structure": {"cell": {"a": 3.146, "c": 24.853}, "sites": [["Ta", "4e", 0, 0, 0.152], ["Ta", "4f", "1/3", "2/3", 0.0536], ["In", "2c", "1/3", "2/3", 0.25], ["C", "2a", 0, 0, 0], ["C", "4f", "1/3", "2/3", 0.6047]], "relaxed_in": "r²SCAN", "starting_structure": "a calculated one from the Open Quantum Materials Database"}, "values": {"mean_charges_e": {"Ta": 1.61, "In": -0.45, "C": -2.0}, "charges_of_unlike_sites_e": {"Ta1": 1.24, "Ta2": 1.98, "C1": -1.96, "C2": -2.02}, "mean_basin_volumes_Å3": {"Ta": 12.7, "In": 21.9, "C": 11.3}}, "ground_state": {"method": "r²SCAN", "program": "our DFT code", "energy_above_hull_meV_per_atom": 12, "magnetic_order": "none"}, "run_times": {"this_property": ["Our DFT code, r²SCAN single point with Bader charges (16 atoms, 512 k-points): 53 s on 4 vCPUs (AMD EPYC)."]}}